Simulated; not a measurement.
{"formula": "CsSmCdSe3", "space_group": "Cmcm", "property": "relaxed structure and ground state", "method": {"name": "vdW-DF3-opt2", "program": "VASP 6.6.1", "in_general": "The crystal is relaxed with density functional theory in VASP, a plane-wave PAW code, using vdW-DF3-opt2, a nonlocal van der Waals functional, with spin. DFT starts from a learned potential's guess (PET-MAD or PET-OMat) where that lies near the starting structure, and from the starting structure too where the guess goes far. A few collinear magnetic orders are tried wherever a moment survives, and the relaxation keeps the starting symmetry unless such an order lowers it. All this is at 0 K, for perfectly ordered crystals, without zero-point energy, spin–orbit coupling or a Hubbard U. VASP gives the energies, forces and stresses, and our own optimiser moves the atoms and the cell, with the stress corrected for the finite cutoff.", "caveats": ["Holding 4f in the core can leave false steps in formation energy against La and Lu, which keep it in the valence. We haven't measured them in vdW-DF3-opt2. A frozen 4f shell overstates the lanthanides' contraction. In our r²SCAN tests against measured cells, insulators' volumes were typically 2% too large with Pr or Nd and 1 to 2% too small with Dy to Tm, against 0.5% too large with Y, La or Lu.", "Our PAW files hold the 4f electrons of Sm in the core, as those of a trivalent ion, so its 4f moments and levels are left out unless a method treats that shell by name."]}, "notes": ["Sm is calculated as trivalent, with its 4f electrons held in the core, so their moment and levels are left out.", "Holding 4f in the core can leave false steps in formation energy against La and Lu, which keep it in the valence. We haven't measured them in vdW-DF3-opt2. A frozen 4f shell overstates the lanthanides' contraction. In our r²SCAN tests against measured cells, insulators' volumes were typically 2% too large with Pr or Nd and 1 to 2% too small with Dy to Tm, against 0.5% too large with Y, La or Lu."], "values": {"volume_Å3_per_atom": 31.52, "density_g_per_cm3": 5.55, "formation_energy_eV_per_atom": -1.385, "band_gap_eV": 1.93, "least_direct_gap_eV": 1.93, "magnetic_order_without_4f_moments": "none"}, "structure": {"cell": {"a": 4.301, "b": 15.736, "c": 11.18}, "sites": [["Cs", "4c", 0, 0.2562, 0.25], ["Sm", "4a", 0, 0, 0], ["Cd", "4c", 0, 0.5413, 0.25], ["Se", "4c", 0, 0.9376, 0.25], ["Se", "8f", 0, 0.3759, 0.5474]], "relaxed_in": "vdW-DF3-opt2", "starting_structure": "a measured one from the Crystallography Open Database", "before_relaxation": {"space_group": "Cmcm", "cell": {"a": 4.3, "b": 15.779, "c": 11.201}, "sites": [["Cs", "4c", 0, 0.2575, 0.25], ["Sm", "4a", 0, 0, 0], ["Cd", "4c", 0, 0.5407, 0.25], ["Se", "4c", 0, 0.9397, 0.25], ["Se", "8f", 0, 0.3783, 0.5488]]}}, "measured": ["Measured at 153 K: a = 4.300 Å, b = 15.779 Å and c = 11.201 Å (Mitchell et al., Inorganic Chemistry, 2003; COD 4313791). The relaxed volume is 0.4% smaller. In the measured cell, the relaxed fractional coordinates put every atom within 0.05 Å of its measured place."], "notes_on_the_results": {"notes": ["Relaxed CsSmCdSe₃: space group Cmcm, 12 atoms in the primitive cell, 31.52 Å³ per atom, 5.55 g/cm³", "Neighbours: Cs has 8 Se (2 at 3.57, 4 at 3.75 and 2 at 3.82 Å). Sm has 6 Se (4 at 2.95 and 2 at 2.96 Å) [SmSe₆ octahedron, angles 87 to 93°]. Cd has 4 Se (2 at 2.61 and 2 at 2.70 Å) [CdSe₄ tetrahedron, angles 106 to 120°]. Se1 has 2 Cd at 2.70 Å, 2 Sm at 2.96 Å and 2 Cs at 3.57 Å. Se2 has 1 Cd at 2.61 Å, 2 Sm at 2.95 Å and 3 Cs (2 at 3.75 and 1 at 3.82 Å). The shortest Sm–Cd distance is 3.59 Å.", "Formation energy: −1.385 eV per atom, from bcc Cs (space group Im-3m), rhombohedral Sm (space group R-3m), hcp Cd (space group P6_3/mmc) and trigonal Se (space group P3_121).", "Magnetism: no moments survive from a start with parallel spins. Sm's 4f moment is left out, since its 4f electrons are held in the core.", "Band gap (vdW-DF3-opt2): 1.93 eV, direct, at Γ."]}, "run_times": {"this_calculation": ["VASP, vdW-DF3-opt2 single point, 2 runs (12 atoms): 67 s (20 k-points, spin-polarised, light settings) and 2.4 min (81 k-points) on 16 vCPUs (AMD EPYC).", "The learned potential PET-OMat, finite-difference Hessian to precondition DFT's relaxation (12 atoms): 12 s on 4 vCPUs (Intel Xeon).", "VASP, vdW-DF3-opt2 relaxation (12 atoms, 20 k-points, 4 steps): 3.4 min on 16 vCPUs (Intel Xeon).", "VASP, vdW-DF3-opt2 single point with band energies (12 atoms, 24 k-points, bands at 53 k-points): 2.0 min on 16 vCPUs (Intel Xeon).", "Together these used 2.4 vCPU-hours."]}}